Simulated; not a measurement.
{"formula": "Sb2Te3", "space_group": "P-3m1", "property": "band gap under pressure", "method": {"name": "r²SCAN+rVV10, from cells of slightly less and more volume with the shape and atoms relaxed, at 0 K", "program": "dft", "known_error": "In our tests of r²SCAN on nine mostly stiff crystals without moments, the gap's dE/d ln V was on average 1.0 eV from the measured one and its dE/dP 7 meV per GPa, though a soft crystal's error per GPa can be many times that."}, "notes": ["Its molecules, chains or layers are only weakly bound to one another, so the modulus, and any slope per GPa, is rough.", "The remaining notes are on the crystal's structure and ground state.", "Without spin–orbit coupling, a narrow gap in r²SCAN+rVV10 of a compound of Sb, Te, Hg or Tl can be too wide as well as too narrow.", "With spin–orbit coupling a gap in r²SCAN+rVV10 is usually too narrow, so it needn't be nearer the real one than the gap without."], "caution": "Some of these results are doubtful; see the notes after them.", "structure": {"cell": {"a": 4.267, "c": 10.584}, "sites": [["Sb", "2d", "1/3", "2/3", 0.1876], ["Te", "1a", 0, 0, 0], ["Te", "2d", "1/3", "2/3", 0.6514]], "relaxed_in": "r²SCAN+rVV10", "starting_structure": "a calculated one from the Open Quantum Materials Database"}, "values": {"gap_slope_with_pressure_meV_per_GPa": -158, "gap_slope_with_log_volume_eV": 4.56, "least_direct_gap_slope_with_log_volume_eV": 3.53, "hydrostatic_bulk_modulus_GPa": 28.8}, "measured": ["Measured on Sb2Te3 (R-3m): bulk modulus 44.8 GPa (single crystal).", "Measured on Sb2Te3 (R-3m): bulk modulus 40 GPa (equation of state with B' = 4.0)."], "ground_state": {"method": "r²SCAN+rVV10", "program": "dft", "energy_above_hull_meV_per_atom": 0, "band_gap_eV": 0.36, "band_gap_with_spin_orbit_eV": 0.0, "magnetic_order": "none"}, "notes_on_the_results": {"notes": ["With 1% less and more volume (steps of 0.01 in ln V), and the shape and atoms relaxed, the pressure changes by +0.30 and −0.27 GPa, which is a bulk modulus of 28.8 GPa. Each 1% of volume changes a by 0.22% and c by 0.57%.", "The r²SCAN+rVV10 gap changes by −46 meV when squeezed and by +45 meV when stretched, so dE/d ln V is 4.56 eV and dE/dP is −158.1 meV per GPa.", "The least direct gap changes by −36 meV when squeezed and by +35 meV when stretched, so its dE/d ln V is 3.53 eV and its dE/dP is −122.3 meV per GPa.", "Spin–orbit coupling closes the gap in r²SCAN+rVV10, so these values, which leave it out, may be far off."]}, "run_times": {"this_property": ["r²SCAN+rVV10 relaxation in a fixed cell, 5 runs (5 atoms, 243 k-points): from 8 s (1 step) to 16 s (4 steps) on 4 vCPUs (AMD EPYC), summing to 59 s.", "r²SCAN+rVV10 single point with band energies, 3 runs (5 atoms, 144 k-points, bands at 34 k-points): 7 to 8 s each on 4 vCPUs (AMD EPYC), summing to 23 s.", "Together these used 5.5 vCPU-minutes."]}}